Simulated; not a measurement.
{"formula": "TlHg3Sb2Br3", "space_group": "Pbcm", "property": "band gap", "method": {"name": "HSE06, without phonons or spin–orbit coupling, but for the values that name the coupling", "program": "dft", "known_error": "In our tests on 150 semiconductors to which it gave 1 to 4 eV, HSE06 missed the measured gap by 0.3 eV on average, and was up to about 1 eV too narrow in ionic ones."}, "notes": ["HSE06's band edges were sought on its k-mesh, at points where the ground state's bands lie at or near their edges, and where its own levels pointed to a narrower gap. So a place that symmetry doesn't fix is usually taken from those bands, and is only rough.", "The change that spin–orbit coupling makes to the gap is from HSE06 made self-consistent with it.", "In our tests on five halides of Tl or Pb, HSE06's gap with the coupling was 0.4 to 1.0 eV narrower than the measured one.", "Coordinates of k are in the reciprocal axes of the conventional cell."], "structure": {"cell": {"a": 6.626, "b": 13.177, "c": 13.145}, "sites": [["Tl", "4d", 0.0088, 0.2465, 0.25], ["Hg", "4a", 0, 0, 0], ["Hg", "4c", 0.4625, 0.25, 0], ["Hg", "4d", 0.4612, 0.4866, 0.25], ["Sb", "8e", 0.3704, 0.0597, 0.5563], ["Br", "4c", 0.8987, 0.25, 0], ["Br", "4d", 0.1023, 0.9954, 0.25], ["Br", "4d", 0.4625, 0.7057, 0.25]], "relaxed_in": "r²SCAN+rVV10", "starting_structure": "a measured one from the Crystallography Open Database"}, "values": {"band_gap_eV": 1.55, "gap_type": "indirect", "valence_top_at": "Γ", "conduction_bottom_at": "near k = (0.22, 0, 0)", "least_direct_gap_eV": 1.68, "least_direct_gap_at": "near k = (0.2, 0, 0)", "band_gap_with_spin_orbit_eV": 1.59, "least_direct_gap_with_spin_orbit_eV": 1.72}, "ground_state": {"method": "r²SCAN+rVV10", "program": "dft", "energy_above_hull_meV_per_atom": 0, "band_gap_eV": 1.14, "band_gap_with_spin_orbit_eV": 1.19, "magnetic_order": "none"}, "notes_on_the_results": {"notes": ["At their nearest, the two edges' k-points lie 0.21 Å⁻¹ apart."]}, "run_times": {"this_property": ["HSE06 single point with band energies, 2 runs (36 atoms, 4 k-points): 47 s (bands at 2 k-points) and 61 s (bands at 6 k-points) on 32 vCPUs (AMD EPYC).", "HSE06+SOC single point with band energies (36 atoms, 4 k-points, bands at 2 k-points): 4.9 min on 32 vCPUs (AMD EPYC).", "Together these used 3.6 vCPU-hours."]}}